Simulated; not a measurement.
{"formula": "LuBiO3", "space_group": "C2/c", "property": "refractive index and optical absorption", "method": {"name": "r²SCAN by independent particles, moved to HSE06's gap, without excitons, local fields, phonons or spin–orbit coupling", "program": "dft", "known_error": "In our tests on 54 crystals with direct gaps over 1.2 eV, it missed the refractive index measured below the gap by 3% on average, while Abbe numbers were about a quarter too high, and absorption near the edge was often only half the measured."}, "notes": ["If p, d or f levels of Bi form a band edge, spin–orbit coupling mixes them, which can brighten a weak or forbidden transition, though not one that parity forbids, and can shrink the spread between polarisations.", "r²SCAN puts lutetium's filled 4f level too high, so it may form the valence top here or mix into it, where a real crystal's doesn't.", "The onsets share the error of HSE06's gap. In our tests on 56 compounds of Tl, Pb or Bi, HSE06 without spin–orbit coupling missed the measured gap by 0.5 eV on average, and was usually too wide.", "Coordinates of k are in the reciprocal axes of the conventional cell.", "The remaining notes are on the crystal's structure and ground state.", "With spin–orbit coupling a gap in r²SCAN is usually too narrow, so it needn't be nearer the real one than the gap without."], "caution": "Some of these results are doubtful; see the notes after them.", "structure": {"cell": {"a": 10.25, "b": 6.095, "c": 10.459, "beta": 108.45}, "sites": [["Lu", "4c", 0.25, 0.25, 0], ["Lu", "4e", 0, 0.2495, 0.25], ["Bi", "8f", 0.1362, 0.169, 0.6346], ["O", "8f", 0.0774, 0.1712, 0.0792], ["O", "8f", 0.1489, 0.0357, 0.8274], ["O", "8f", 0.1673, 0.4591, 0.368]], "relaxed_in": "r²SCAN", "starting_structure": "a guess, made by putting other elements into another crystal's structure, and relaxing or resizing it with learned potentials"}, "values": {"refractive_index_at_long_wavelengths": 2.14, "electronic_permittivity": 4.59, "refractive_index_at_589_nm": 2.2, "refractive_index_at_589_nm_by_polarisation": {"along b": 2.17, "at 20° from c": 2.22, "at 39° from a": 2.23}, "birefringence_at_long_wavelengths": 0.051, "birefringence_at_589_nm": 0.061, "abbe_number": 26, "onset_of_direct_absorption_at_1_per_μm_eV": 4.37, "onset_above_band_gap_eV": 0.27, "onset_of_direct_absorption_at_10_per_μm_eV": 4.76, "direct_absorption_at_589_nm_per_μm": 0, "efficiency_of_an_ideal_solar_cell_0.5_μm_thick_by_direct_absorption_percent": 0.0}, "ground_state": {"method": "r²SCAN", "program": "dft", "energy_above_hull_meV_per_atom": 31, "magnetic_order": "none"}, "notes_on_the_results": {"notes": ["Every transition is moved up by 0.83 eV, which makes the least direct gap 4.25 eV, as in HSE06. The band gap in HSE06 is 4.10 eV, and without phonons nothing is absorbed between the two.", "The transition across r²SCAN's least direct gap, at the zone-boundary point k = (1, 0, 0), is weak: its Kane energy 2|p|²/m is 0.13 eV, as a mean over polarisations. The first transition at that point whose mean Kane energy is 1 eV or more lies 0.11 eV higher.", "Some polarisation reaches 1 per μm at 4.35 eV, and at 4.44 eV all of them do, a spread of 0.09 eV. The first polarisation lies at 35° from a and the last along b, 90° apart.", "Up to 11 eV, the mean ε₂, smoothed by 0.1 eV, has a peak of 6.4 at 7.2 eV.", "Spin–orbit coupling, which is left out, narrows the least direct gap by 0.24 eV, and may move the onsets by as much.", "The remaining notes are on the crystal's structure and ground state.", "Without spin–orbit coupling, a wide gap in r²SCAN of an oxide of Bi is typically within about 10% of the measured edge of absorption."]}, "run_times": {"this_property": ["HSE06 single point with band energies (20 atoms, 18 k-points, bands at 6 k-points): 15 s on 16 vCPUs (AMD EPYC).", "r²SCAN single point with independent-particle optics (20 atoms, 64 k-points, 201 bands, k·p interpolation between the k-points): 87 s on 4 vCPUs (AMD EPYC).", "r²SCAN single point with independent-particle optics (20 atoms, 64 k-points, 1 k-point for the optics, 53 empty bands): 30 s on 4 vCPUs (AMD EPYC).", "Together these used 12 vCPU-minutes."]}}